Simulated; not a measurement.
{"property": "how strain changes a hop's barrier", "host": "quartz-type GeO2", "formula": "GeO2", "defect": "an interstitial Ar", "symbol": "Ar_i", "method": "Plane-wave PAW DFT, in a supercell of 126 sites with one k-point away from Γ, Gaussian smearing of 0.01 eV and no symmetry, at 0 K and without vibrations, dispersion or spin–orbit coupling. The starts are the lowest form and the highest saddle of the lowest path for long-range travel that a search with elastic bands had found in r²SCAN, without strain and with an older build. r²SCAN relaxed the atoms to 0.005 eV/Å without strain, and to 0.01 at each strain of the series. The saddle, to twice those forces, came from a minimum-mode search that tested its curvature and order once but not its ends, and was mostly followed by relaxations across that mode and our own Newton steps along it. HSE06 and PBEsol each moved the atoms again, without strain. Each method has its own lattice and elastic constants, and its cutoff's middle is 570 eV in r²SCAN, 510 eV in HSE06 and 510 eV in PBEsol. Each relaxed cell was searched for lower electronic states. A strained one starts from the unstrained structure and magnetic order, so another form may come lower under strain. Dipoles come from the stress less the perfect supercell's, averaged over the defect's own symmetry.", "known_error": "This kind missed its check against measurements. The main methods missed five measured migration volumes, all small, by 93% of their mean size on average. Only one was in a host with a gap, germanium, where r²SCAN has the right sign but over twice the size. No saddle's anisotropy was checked. A migration volume can depend on the supercell's size, mostly in oxides and Ge. In r²SCAN a larger supercell changed 13 of 77 migration volumes by over 10% and 0.5 Å³, with a median of 19% among those. Ten of them were among the 32 in oxides, and two among the five in Ge.", "definitions": "Strain and stress are positive in tension. The conventional cell's a lies along x and its b in the plane of x and y, and tensors are listed as xx, yy, zz, yz, xz and xy. The elastic dipole is minus the formation energy's slope in the strain, with the atoms' chemical potentials fixed. The relaxation volume is that energy's slope in the pressure, where 1 Å³ is 6.24 meV/GPa. It's the crystal's change of volume at a fixed number of sites. An atom's listed neighbours are only its nearest, and may leave out bonds that are over about a tenth longer. The barrier is the saddle's energy over the lowest form's, which needn't lie beside it, and leaves out the defect's formation. The migration dipole is the saddle's less the mean over the lowest form's orientations, and a positive migration volume means that pressure raises the barrier. Under biaxial strain the crystal is a film on the named plane with a free face, and under uniaxial stress a bar along the named direction with free sides, both by linear elasticity. Slopes are for the printed orientation under each equivalent plane or direction. The series takes at each sign the one that lowers the energy most, as if the defect could turn, and does so for the form and the saddle separately, so it gives the easiest copy of this hop, which needn't be enough for long-range travel. The barrier's slopes hold only while a strain splits the lowest form's orientations by less than kT.", "notes": ["This charge needn't be the stable one at a given Fermi level.", "Without strain, one such path runs only along one line, or any equivalent one, and the search found none as low that spreads further."], "host_crystal": {"space_group": "P3_121", "a_b_c_Å": {"r²SCAN": [4.987, 4.987, 5.675], "HSE06": [5.066, 5.066, 5.698], "PBEsol": [4.989, 4.989, 5.691]}, "volume_per_atom_Å3": {"r²SCAN": 13.58, "HSE06": 14.07, "PBEsol": 13.63}, "bulk_modulus_GPa": {"r²SCAN": 40, "HSE06": 37, "PBEsol": 36}, "elastic_constants_in_r²SCAN_GPa": {"C11": 62, "C12": 24, "C13": 25, "C33": 111, "C44": 34, "C66": 19}, "band_gap_eV": {"r²SCAN": 4.22, "HSE06": 5.51, "PBEsol": 3.38}, "gap_under_pressure_meV_per_GPa": {"r²SCAN": 41.7, "HSE06": 56.0, "PBEsol": 31.1}}, "lowest_form": {"charge": 0, "net_spin_μB": 0, "structure_in_r²SCAN": {"point_group_within_0.1_Å": "1", "in_words": "One Ar lies between the sites, with 2 O at 2.53 to 2.54 Å, 6 O at 2.77 to 3.00 Å and 2 Ge at 2.86 Å. One O has 2 Ge at 1.74 to 1.75 Å, and lies 0.72 Å from a site of O, which in the perfect crystal has 2 neighbours at a mean 1.75 Å. The host's other largest moves are O by 0.78 Å, O by 0.38 Å and O by 0.37 Å.", "nearest_atoms_Å": ["O 1.15 0.46 0.29", "Ar -1.15 -0.46 -0.29", "Ge 1.77 -1.09 0.77", "Ge 0.86 1.38 -1.18", "O -3.09 -2.04 -0.67", "O -0.06 0.72 -2.54", "O 2.44 1.71 -1.82", "O -2.56 -0.81 2.10", "Ge -3.67 -1.26 0.79", "O -2.68 1.51 -1.72", "O -1.99 1.85 1.28", "O -0.38 -2.96 -1.62", "O 0.61 -2.33 1.26", "O -4.76 -2.40 1.51"]}, "Bader_charges_and_volumes_in_r²SCAN": "Ar -0.02 e and 19.7 Å³; O -1.28 e and 14.0 Å³; the perfect host's Ge +2.56 e and 7.6 Å³; the perfect host's O -1.28 e and 16.6 Å³", "elastic_dipole_eV": {"r²SCAN": [12.9, 7.8, 6.5, -0.5, -0.1, 4.6], "HSE06": [10.7, 6.9, 5.6, -0.8, -0.9, 3.4], "PBEsol": [11.8, 6.8, 5.8, -0.3, 0.0, 4.4]}, "relaxation_volume_Å3": {"r²SCAN": 39.0, "HSE06": 35.4, "PBEsol": 38.7}}, "saddle": {"charge": 0, "net_spin_μB": 0, "structure_in_r²SCAN": {"point_group_within_0.1_Å": "2", "in_words": "One Ar lies between the sites, with 4 O at 2.56 to 2.61 Å, 4 Ge at 2.87 to 2.98 Å and 2 O at 2.95 Å. One O has 2 Ge at 1.74 to 1.75 Å, and lies 0.66 Å from a site of O, which in the perfect crystal has 2 neighbours at a mean 1.75 Å. The host's other largest moves are O by 0.65 Å, O by 0.55 Å, O by 0.55 Å and Ge by 0.44 Å.", "nearest_atoms_Å": ["O 0.13 1.25 0.22", "Ar -0.13 -1.25 -0.22", "Ge 1.09 1.41 1.65", "Ge -1.57 1.24 -0.21", "O -2.43 -0.22 -0.65", "O 0.42 -3.33 1.27", "O 1.36 -2.79 -1.71", "Ge 1.29 -3.75 -0.22", "O -1.81 -1.62 2.18", "O 1.00 0.01 -2.63", "Ge 2.12 -1.26 -2.15", "Ge -1.28 -3.22 1.70"]}, "Bader_charges_and_volumes_in_r²SCAN": "Ar -0.02 e and 20.7 Å³; O -1.28 e and 14.5 Å³", "elastic_dipole_eV": {"r²SCAN": [8.3, 13.9, 6.4, -1.7, -3.0, -4.9], "HSE06": [7.0, 12.0, 5.4, -1.3, -2.5, -4.1], "PBEsol": [7.3, 12.4, 5.7, -1.5, -2.6, -4.5]}, "relaxation_volume_Å3": {"r²SCAN": 41.2, "HSE06": 37.6, "PBEsol": 40.6}}, "hop": {"largest_moves_between_its_ends": "Ar by (-1.2, -0.7, -1.9) Å", "barrier_eV": {"r²SCAN": 0.21, "HSE06": 0.18, "PBEsol": 0.19}, "migration_dipole_eV": {"r²SCAN": [-2.1, 3.5, -0.1, -1.7, -3.0, -4.9], "HSE06": [-1.9, 3.2, -0.2, -1.3, -2.5, -4.1], "PBEsol": [-2.1, 3.1, -0.1, -1.5, -2.6, -4.5]}, "migration_volume_Å3": {"r²SCAN": 2.2, "HSE06": 2.2, "PBEsol": 1.8}, "slopes_of_the_barrier": {"meV_per_%_of_biaxial_strain": {"(0 0 1)": {"r²SCAN": -14, "HSE06": -15, "PBEsol": -11}}, "meV_per_%_of_strain_under_uniaxial_stress": {"[1 0 0], [1 1 0]": {"r²SCAN": 32, "HSE06": 26, "PBEsol": 31}, "[0 1 0]": {"r²SCAN": -79, "HSE06": -69, "PBEsol": -72}}}, "classical_rates_with_an_assumed_prefactor_of_1e13_per_s": {"at_400_°C": {"log10_of_hops_per_s": {"r²SCAN": 11.5, "HSE06": 11.7, "PBEsol": 11.6}, "factor_at_1_GPa_of_pressure": {"r²SCAN": 0.79, "HSE06": 0.79, "PBEsol": 0.82}, "range_of_the_methods_in_decades": 0.2}}}, "agreement_of_the_methods": "Each of the defect's volumes and slopes has 3 methods. Of the 6 that aren't close to zero, they agree on every sign, and their range is a median 16% of the largest size.", "series_in_r²SCAN": {"hydrostatic_pressure": {"volume_change_%": [-1.5, 0.0, 1.5], "pressure_GPa": [0.62, 0.0, -0.58], "lowest_form": {"change_in_formation_energy_meV": [150, 0, -141], "mean_distance_from_Ar_to_its_4_nearest_O_Å": [2.651, 2.659, 2.667]}, "saddle": {"change_in_formation_energy_meV": [159, 0, -150], "mean_distance_from_Ar_to_its_4_nearest_O_Å": [2.571, 2.583, 2.595]}, "barrier_eV": [0.216, 0.207, 0.198]}, "biaxial_strain_on_(0 0 1)": {"strain_%": [-2.0, -1.0, 0.0, 1.0, 2.0], "stress_GPa": [-1.6, -0.77, 0.0, 0.72, 1.4], "volume_change_per_unit_strain": 1.54, "lowest_form": {"change_in_formation_energy_meV": [380, 184, 0, -172, -331], "mean_distance_from_Ar_to_its_4_nearest_O_Å": [2.645, 2.651, 2.659, 2.667, 2.675]}, "saddle": {"change_in_formation_energy_meV": [410, 199, 0, -186, -360], "mean_distance_from_Ar_to_its_4_nearest_O_Å": [2.555, 2.57, 2.583, 2.597, 2.611]}, "barrier_eV": [0.237, 0.222, 0.207, 0.192, 0.178]}, "uniaxial_stress_along_[1 0 0]_unless_another_is_named": {"strain_%": [-1.0, 0.0, 1.0], "stress_GPa": [-0.51, 0.0, 0.51], "volume_change_per_unit_strain": 0.52, "lowest_form": {"direction": ["[0 1 0]", null, "[1 1 0]"], "change_in_formation_energy_meV": [-12, 0, -94], "mean_distance_from_Ar_to_its_4_nearest_O_Å": [2.659, 2.659, 2.664]}, "saddle": {"direction": ["[1 0 0]", null, "[0 1 0]"], "change_in_formation_energy_meV": [29, 0, -136], "mean_distance_from_Ar_to_its_4_nearest_O_Å": [2.582, 2.583, 2.591]}, "barrier_eV": [0.248, 0.207, 0.164]}}, "run_times": ["r²SCAN relaxation and search for lower states of the perfect supercell, in the DFT code (126 atoms): 163 s on 8 vCPUs (AMD EPYC).", "r²SCAN relaxation and search for lower states, in the DFT code (127 atoms): 170 s on 8 vCPUs (AMD EPYC 9755).", "r²SCAN relaxations and searches for lower states under strain of the perfect supercell, in the DFT code, 5 runs (126 atoms): 282 to 510 s each on 8 vCPUs (AMD EPYC).", "r²SCAN relaxations and searches for lower states under strain, in the DFT code (127 atoms): 1,042 s on 8 vCPUs (AMD EPYC 9755).", "r²SCAN saddle search and search for lower states, in the DFT code (127 atoms): 668 s on 8 vCPUs (AMD EPYC 9755).", "r²SCAN saddle searches and searches for lower states under strain, in the DFT code (127 atoms): 1,324 s on 8 vCPUs (AMD EPYC 9755).", "HSE06 relaxation and search for lower states of the perfect supercell, in the DFT code (126 atoms): 28 s on one H200.", "HSE06 relaxation and search for lower states, in the DFT code (127 atoms): 33 s on one H100.", "HSE06 saddle search and search for lower states, in the DFT code (127 atoms): 35 s on one H100.", "PBEsol relaxation and search for lower states of the perfect supercell, in the DFT code (126 atoms): 83 s on 8 vCPUs (AMD EPYC).", "PBEsol relaxation and search for lower states, in the DFT code (127 atoms): 112 s on 8 vCPUs (AMD EPYC 9755).", "PBEsol saddle search and search for lower states, in the DFT code (127 atoms): 98 s on 8 vCPUs (AMD EPYC 9755)."]}